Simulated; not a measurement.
{"formula": "Ba2Nb2O7", "space_group": "Cmc2_1", "property": "point defect", "of": {"defect": "V on Nb's site", "site": ["Nb", "4a", 0, 0.3364, 0.451]}, "method": {"name": "HSE06 supercell at one k-point, with the atoms held where r²SCAN left them after a search in PBEsol, and corrected for its size", "program": "VASP 6.6.1, with our DFT code for the band gap and the permittivities, and pydefect 0.10.1 for the correction", "known_error": "Twelve levels of V to Ni in five semiconductors, none an oxide or halide, lay 0.2 eV too near the valence band on average and up to 0.75."}, "notes": ["An electron that might trap itself beside it wasn't sought. Only the nearest neighbours are listed, so longer bonds may be left out.", "In such a compound of Nb, HSE06's gap may be too wide as well as too narrow, and the levels' depths err with it.", "The remaining notes are on the crystal's structure and ground state.", "In a wide-gap oxide of Ti, V, Nb, Ta, Mo or W, the gap in r²SCAN is typically 0 to 15% below the measured edge of absorption, by our tests."], "caution": "Some of these results are doubtful; see the notes after them.", "values": {"host_band_gap_eV": 4.26, "stable_charges": null, "transition_levels": [{"charges": "+3/0", "above_valence_band_eV": null, "below_conduction_band_eV": null}, {"charges": "0/-1", "above_valence_band_eV": 2.77, "below_conduction_band_eV": 1.48}]}, "structure": {"cell": {"a": 4.018, "b": 27.277, "c": 6.019}, "sites": [["Ba", "4a", 0, 0.0514, 0], ["Ba", "4a", 0, 0.2008, 0.4276], ["Nb", "4a", 0, 0.3364, 0.451], ["Nb", "4a", 0, 0.4389, 0.9934], ["O", "4a", 0, 0.0531, 0.5242], ["O", "4a", 0, 0.1527, 0.9833], ["O", "4a", 0, 0.2873, 0.6632], ["O", "4a", 0, 0.2968, 0.2116], ["O", "4a", 0, 0.3906, 0.7828], ["O", "4a", 0, 0.403, 0.2788], ["O", "4a", 0, 0.4941, 0.7899]], "relaxed_in": "r²SCAN", "starting_structure": "a guess, made by putting other elements into another crystal's structure, and relaxing or resizing it with learned potentials"}, "ground_state": {"method": "r²SCAN", "program": "our DFT code", "energy_above_hull_meV_per_atom": 10, "magnetic_order": "none"}, "notes_on_the_results": {"notes": ["Charges from +4 to −2 were calculated, in a supercell of 88 atoms whose images lie 10.0 Å apart. There, at one mean-value k-point, away from Γ, VASP relaxed 33 defect structures with PBEsol, and then, with r²SCAN, the best at each charge that the defect held. A relaxation stops, often at its first step in the second functional, once it is predicted to gain under 4 meV more in the first or 8 meV in the second, and that gain is counted. One that runs out of steps may have up to 50 meV left. The size correction (after Kumagai and Oba) uses a static permittivity of 25 to 195 by axis. Of two sites it is on the one that is lowest at a charge of 0, by 0.17 eV in PBEsol. Its other charges were started only there, and on another site its levels may differ.", "VASP then ran HSE06 on seven of the defect's structures and on the perfect cell, with the atoms held. Those are the states that were stable in r²SCAN or might become so, with any other spin that lay lowest in PBEsol but that neither of the two could hold, and the hybrid hasn't tested any other charge. The valence-band top is the perfect cell's highest level, moved by r²SCAN's step from its k-point to the true top, and the gap of 4.3 eV is HSE06's by our DFT code.", "The study in r²SCAN has these doubts. The closed shell at a charge of +2 came out unstable beside a stable open one, from whose structure it wasn't started. So a lower form or spin of it may have been missed, and its energy and levels aren't settled. The hybrid ran only on its structures, so a level beside a charge of +2 isn't settled here either.", "As the Fermi level rises through the gap, the defect's charge seems to go from +3 to 0, then −1. (+3/0) isn't settled, and came out 1.15 eV above the valence-band top and 3.11 eV below the conduction-band bottom. It takes more than one electron at once (negative U), and there the charge +2 lies 0.05 eV higher and +1 lies 0.13 eV higher. (0/−1) lies 2.77 eV above the valence-band top and 1.48 eV below the conduction-band bottom.", "Counting from the valence-band top, the study from r²SCAN's energies, in the same gap, has (+3/0) at 1.17 eV; (0/−1) at 3.30 eV. Not all of that study's levels are settled.", "At a charge of 0, it has 5 O at 1.66 to 2.01 Å, where Nb had 5 O at 1.80 to 2.09 Å. At a charge of −1, with one unpaired electron and 88% of the atoms' spin on one V, it has 5 O at 1.69 to 2.07 Å, where Nb had 5 O at 1.80 to 2.09 Å. At a charge of +3, with one unpaired electron and 90% of the atoms' spin on two O, it has 6 O at 1.73 to 2.08 Å, where Nb had 5 O at 1.80 to 2.09 Å, and lies 0.6 Å off the site, and 2 O atoms have moved 0.7 to 0.8 Å off their sites, and two O have formed a bond of 1.35 Å.", "At a charge of +3, HSE06 leaves a force of 1.3 eV/Å, net of any in the perfect cell, on an atom, so that state might gain up to some tenths of an eV by relaxing.", "Where V has a partly filled d or f shell, its levels are less sure, since its structures and spins come from semilocal functionals, and a hybrid too can misplace such a shell. At a charge of −2 a state with two unpaired electrons lay lowest in PBEsol, but had some of its charge in a band. So the one that was kept, with no unpaired electrons, may be an excited state, and that charge more stable than it seems.", "These further numbers aren't settled. Another state at a charge of −2 isn't counted, since a carrier is held only weakly or loosely, and a distortion that wasn't calculated might trap it. If it is counted, then by HSE06's own states, at +3, +2, +1, 0, −1 and −2, (−1/−2) lies 0.16 eV below the conduction-band bottom. The energy of so spread an electron depends on the cell. At its one k-point, the perfect crystal's lowest empty level lies 0.00 eV above the conduction-band bottom, and the electron gains up to 0.10 eV by exchange with itself."]}, "run_times": {"this_property": ["Our DFT code, r²SCAN single point (22 atoms, 40 k-points): 19 s on 4 vCPUs (AMD EPYC).", "Our DFT code, HSE06 single point (22 atoms, 36 k-points): 82 s on 16 vCPUs (AMD EPYC).", "Our DFT code, r²SCAN single point with band energies (22 atoms, 100 k-points, bands at 4 k-points): 35 s on 4 vCPUs (AMD EPYC).", "Our DFT code, r²SCAN DFPT Γ-point phonons, permittivity and Born charges with their ground state (22 atoms, 40 k-points, further k-points of its own for the field's response): 1.8 min on 16 vCPUs (AMD EPYC).", "Our DFT code, r²SCAN DFPT Γ-point phonons with their ground state (22 atoms, 120 k-points): 3.3 min on 16 vCPUs (AMD EPYC).", "pydefect, finite-size charge corrections, 41 runs: 2 to 5 s each on 4 vCPUs, summing to 2.0 min.", "Its runs, timed or not, include those on the perfect crystal, and the semilocal search for the defect's structures."]}}